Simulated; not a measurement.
{"formula": "Hf2ZrFeCu2Al3", "space_group": "Amm2", "property": "plasma frequency and Fermi velocity", "method": {"name": "r²SCAN", "program": "The DFT code and BoltzTraP2 26.3.1", "known_error": "In our tests on 28 metals, its plasma frequencies missed the measured ones by 13% in the median and were mostly too high, most of all in the magnets Fe and FeSn, at 1.7 and 2.6 times the measured."}, "notes": ["BoltzTraP2 interpolated the bands from 1539 irreducible k-points. The sums over the Fermi surface are at 300 K, without spin–orbit coupling, averaged over magnetic domains. The plasma frequency is Drude's, unscreened. All electrons are taken to have one mean free path λ, which isn't calculated. Correlations that make electrons heavier are left out.", "These are the figures of the magnetic order that is given, and can change much with that order.", "The remaining notes are on the crystal's structure and ground state.", "r²SCAN puts the magnetic metals Cr, Fe and Co too low in energy beside many of their compounds, so one that has been made can seem unstable, most of all where that element is among its competing phases.", "r²SCAN can give a metal moments that are too large, or that the real one lacks, and can choose the wrong order."], "caution": "The crystal's structure or ground state is in some doubt; see the notes after the results.", "structure": {"cell": {"a": 4.071, "b": 11.175, "c": 6.39}, "sites": [["Hf", "4d", 0, 0.206, 0], ["Zr", "2a", 0, 0, 0.3818], ["Fe", "2a", 0, 0, 0.8002], ["Cu", "4e", 0.5, 0.1687, 0.294], ["Al", "2b", 0.5, 0, 0.038], ["Al", "4e", 0.5, 0.1207, 0.6737]], "relaxed_in": "r²SCAN", "starting_structure": "a calculated one from the Open Quantum Materials Database"}, "values": {"plasma_frequency_eV": 1.86, "rms_fermi_velocity_1e5_m_per_s": 1.73, "resistivity_times_mean_free_path_1e-16_ohm_m2": 26.9, "lowest_plasma_frequency_eV": 1.77, "highest_plasma_frequency_eV": 1.92, "resistivity_times_mean_free_path_along_best_axis_1e-16_ohm_m2": 24.2, "resistivity_times_mean_free_path_along_worst_axis_1e-16_ohm_m2": 29.1}, "ground_state": {"method": "r²SCAN", "program": "dft", "energy_above_hull_meV_per_atom": 60, "magnetic_order": "antiferromagnetic"}, "notes_on_the_results": {"notes": ["The plasma frequency is 1.92 eV along a, 1.90 along b and 1.77 along c, with a root mean square of 1.86. On their own k-mesh, these sums have 0.72 states per eV and atom at the Fermi level.", "The resistivity times λ is 24.2 × 10⁻¹⁶ Ω m² along b, 28.0 along c and 29.1 along a, with a harmonic mean of 26.9.", "The remaining notes are on the crystal's structure and ground state.", "A non-collinear magnetic order, of which none was calculated, is likely to be lower."]}, "run_times": {"this_property": ["r²SCAN single point with band energies, 11 runs (18 atoms, 336 k-points, spin-polarised): from 2.3 min (bands at 76 k-points) to 3.9 min (bands at 320 k-points) on 16 vCPUs (AMD EPYC), summing to 37 min.", "BoltzTraP2, band interpolation and Boltzmann transport, 4 runs (18 atoms, 22 bands): from 4 s (76 irreducible k-points) to 17 s (1,539 irreducible k-points) on 4 vCPUs (AMD EPYC), summing to 32 s.", "Together these used 9.8 vCPU-hours."]}}